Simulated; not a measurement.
{"material": "amorphous Zr₀.₇Ti₀.₃O₂ on 4H-SiC", "family": "amorphous insulators on GaN and silicon carbide", "design": {"channel": "4H-SiC", "host": "Zr", "guest": "Ti", "share": 0.3, "nitrogen": 0}, "what": "one periodic stack of amorphous Zr₀.₇Ti₀.₃O₂ and 4H-SiC(0001), with two interfaces", "formula": "Ti9Zr21C120H24O72Si120", "method": "Quenched from the melt with the learned potential PET-MAD, and partly relaxed in r²SCAN with the channel's inner planes held. The barriers use this stack's line-up, HSE06 edges for the channel, and dielectric-dependent PBE0 edges for the vibrating glass. The channel is two mirrored halves, whose backs are capped with hydrogen and face each other across a gap.", "check_against_measurements": {"summary": "Barriers for holes were compared with 18 photoemission values from three groups, mostly of simple oxides on GaN. A change of insulator within one group's values was 0.63 eV off, against 1.03 eV for predicting no change, but among the metal oxides alone it was hardly better than predicting no change. Barriers for electrons failed the same check (1.6 eV off, no better than no change), and oxynitrides, the interface's own dipole and the other properties are unchecked.", "properties": {"barrier for holes": {"bar": "missed, with an error in a change of 0.63 eV, where 0.5 was allowed and predicting no change gives 1.03", "least_change_taken_as_resolved": "0.65 eV"}}, "failed": {"barrier for electrons": "an error in a change of 1.63 eV, against a bar of 0.50 and 1.60 for predicting no change"}}, "known_limit": "Against 12 measured cases on GaN and SiC, ten of this method's conduction edges were within about 0.8 eV, as often high as low. MgO's was about 3 eV too low, and that of an oxide of Al and Ti 1.5 eV too high. So a change in the barrier for electrons between insulators was no better than predicting none.", "caveats": ["By our own rule, a cell is partly crystallised if its cations' strongest Bragg peak is over half a perfect crystal's. Glassy ones have 0.15 to 0.4 of it, and some lie between.", "The hybrid's gaps of these glasses can miss those of real films by about 2 eV either way. Silica's is 9.9 eV against a measured 8.9 (Afanas'ev and Stesmans, 2000), and MgO's barriers on GaN are 2.3 eV for holes and 0.1 for electrons, against a measured 1.2 and 2.8 (Supardan and colleagues, 2019)."], "quench_ps": 14.1, "partly_crystallised": false, "strongest_bragg_peak_of_the_cations": 0.356, "barriers_ev": {"electrons": -0.281, "holes": 2.118}, "r2scan_gap_at_one_k_point_ev": 1.519, "largest_force_left_ev_angstrom": 0.079, "structure_from_learned_potential": {"lattice_angstrom": [[9.228, 5.328, 0.0], [-9.228, 5.328, 0.0], [0.0, 0.0, 43.46]], "sites_fractional": [["Si", 0.9977, 0.4968, 0.6306], ["Si", 0.1655, 0.8302, 0.6312], ["Si", 0.995, 0.9963, 0.6311], ["Si", 0.1654, 0.3277, 0.6303], ["Si", 0.3286, 0.6648, 0.6322], ["Si", 0.3304, 0.1631, 0.6306], ["Si", 0.4967, 0.4933, 0.633], ["Si", 0.6614, 0.8335, 0.6308], ["Si", 0.4942, 0.9973, 0.6311], ["Si", 0.6642, 0.3306, 0.6305], ["Si", 0.8296, 0.6678, 0.6315], ["Si", 0.8289, 0.165, 0.6305], ["C", 0.1641, 0.6642, 0.6162], ["C", 0.3297, 0.9972, 0.6163], ["C", 0.1632, 0.162, 0.6162], ["C", 0.3321, 0.4984, 0.6176], ["C", 0.4943, 0.8308, 0.6168], ["C", 0.4974, 0.3303, 0.6162], ["C", 0.6616, 0.6642, 0.6173], ["C", 0.83, 0.9984, 0.616], ["C", 0.6619, 0.1637, 0.616], ["C", 0.8313, 0.5003, 0.617], ["C", 0.9982, 0.8308, 0.6171], ["C", 0.9987, 0.3301, 0.6163], ["Si", 0.1664, 0.6664, 0.5729], ["Si", 0.3328, 0.9995, 0.5728], ["Si", 0.1658, 0.1658, 0.5728], ["Si", 0.3335, 0.5001, 0.5734], ["Si", 0.4987, 0.8327, 0.5731], ["Si", 0.4996, 0.333, 0.5729], ["Si", 0.6654, 0.6659, 0.5733], ["Si", 0.8328, 0.9998, 0.5728], ["Si", 0.6655, 0.1659, 0.5727], ["Si", 0.8331, 0.5005, 0.5731], ["Si", 0.9996, 0.8327, 0.5731], ["Si", 0.9999, 0.3327, 0.5728], ["C", 0.1667, 0.5, 0.5583], ["C", 0.3333, 0.8333, 0.5583], ["C", 0.1667, 1.0, 0.5583], ["C", 0.3333, 0.3333, 0.5583], ["C", 0.5, 0.6667, 0.5583], ["C", 0.5, 0.1667, 0.5583], ["C", 0.6667, 0.5, 0.5583], ["C", 0.8333, 0.8333, 0.5583], ["C", 0.6667, 1.0, 0.5583], ["C", 0.8333, 0.3333, 0.5583], ["C", 0.0, 0.6667, 0.5583], ["C", 0.0, 0.1667, 0.5583], ["Si", 0.1667, 0.5, 0.5147], ["Si", 0.3333, 0.8333, 0.5147], ["Si", 0.1667, 1.0, 0.5147], ["Si", 0.3333, 0.3333, 0.5147], ["Si", 0.5, 0.6667, 0.5147], ["Si", 0.5, 0.1667, 0.5147], ["Si", 0.6667, 0.5, 0.5147], ["Si", 0.8333, 0.8333, 0.5147], ["Si", 0.6667, 1.0, 0.5147], ["Si", 0.8333, 0.3333, 0.5147], ["Si", 0.0, 0.6667, 0.5147], ["Si", 0.0, 0.1667, 0.5147], ["C", 0.1667, 0.6667, 0.5002], ["C", 0.3333, 0.0, 0.5002], ["C", 0.1667, 0.1667, 0.5002], ["C", 0.3333, 0.5, 0.5002], ["C", 0.5, 0.8333, 0.5002], ["C", 0.5, 0.3333, 0.5002], ["C", 0.6667, 0.6667, 0.5002], ["C", 0.8333, 0.0, 0.5002], ["C", 0.6667, 0.1667, 0.5002], ["C", 0.8333, 0.5, 0.5002], ["C", 0.0, 0.8333, 0.5002], ["C", 0.0, 0.3333, 0.5002], ["Si", 0.1667, 0.6667, 0.4567], ["Si", 0.3333, 0.0, 0.4567], ["Si", 0.1667, 0.1667, 0.4567], ["Si", 0.3333, 0.5, 0.4567], ["Si", 0.5, 0.8333, 0.4567], ["Si", 0.5, 0.3333, 0.4567], ["Si", 0.6667, 0.6667, 0.4567], ["Si", 0.8333, 0.0, 0.4567], ["Si", 0.6667, 0.1667, 0.4567], ["Si", 0.8333, 0.5, 0.4567], ["Si", 0.0, 0.8333, 0.4567], ["Si", 0.0, 0.3333, 0.4567], ["C", 1.0, 0.5, 0.4424], ["C", 0.1667, 0.8333, 0.4424], ["C", 0.0, 0.0, 0.4424], ["C", 0.1667, 0.3333, 0.4424], ["C", 0.3333, 0.6667, 0.4424], ["C", 0.3333, 0.1667, 0.4424], ["C", 0.5, 0.5, 0.4424], ["C", 0.6667, 0.8333, 0.4424], ["C", 0.5, 1.0, 0.4424], ["C", 0.6667, 0.3333, 0.4424], ["C", 0.8333, 0.6667, 0.4424], ["C", 0.8333, 0.1667, 0.4424], ["Si", 1.0, 0.5, 0.3988], ["Si", 0.1667, 0.8333, 0.3988], ["Si", 0.0, 0.0, 0.3988], ["Si", 0.1667, 0.3333, 0.3988], ["Si", 0.3333, 0.6667, 0.3988], ["Si", 0.3333, 0.1667, 0.3988], ["Si", 0.5, 0.5, 0.3988], ["Si", 0.6667, 0.8333, 0.3988], ["Si", 0.5, 1.0, 0.3988], ["Si", 0.6667, 0.3333, 0.3988], ["Si", 0.8333, 0.6667, 0.3988], ["Si", 0.8333, 0.1667, 0.3988], ["C", 0.1667, 0.6667, 0.3843], ["C", 0.3333, 0.0, 0.3843], ["C", 0.1667, 0.1667, 0.3843], ["C", 0.3333, 0.5, 0.3843], ["C", 0.5, 0.8333, 0.3843], ["C", 0.5, 0.3333, 0.3843], ["C", 0.6667, 0.6667, 0.3843], ["C", 0.8333, 0.0, 0.3843], ["C", 0.6667, 0.1667, 0.3843], ["C", 0.8333, 0.5, 0.3843], ["C", 0.0, 0.8333, 0.3843], ["C", 0.0, 0.3333, 0.3843], ["H", 0.1667, 0.6667, 0.3597], ["H", 0.3333, 0.0, 0.3597], ["H", 0.1667, 0.1667, 0.3597], ["H", 0.3333, 0.5, 0.3597], ["H", 0.5, 0.8333, 0.3597], ["H", 0.5, 0.3333, 0.3597], ["H", 0.6667, 0.6667, 0.3597], ["H", 0.8333, 0.0, 0.3597], ["H", 0.6667, 0.1667, 0.3597], ["H", 0.8333, 0.5, 0.3597], ["H", 0.0, 0.8333, 0.3597], ["H", 0.0, 0.3333, 0.3597], ["Si", 0.9985, 0.5003, 0.9989], ["Si", 0.1673, 0.8351, 0.0003], ["Si", 0.0021, 0.0068, 0.0018], ["Si", 0.1701, 0.3358, 0.9998], ["Si", 0.3307, 0.6663, 0.9995], ["Si", 0.3321, 0.1661, 0.0003], ["Si", 0.4995, 0.5015, 0.9991], ["Si", 0.6668, 0.8392, 0.9986], ["Si", 0.4989, 0.0015, 0.0007], ["Si", 0.6695, 0.3391, 0.9992], ["Si", 0.8345, 0.6736, 0.0003], ["Si", 0.8315, 0.1702, 0.9993], ["C", 0.1644, 0.6659, 0.0141], ["C", 0.333, 0.0011, 0.0148], ["C", 0.1692, 0.1706, 0.0155], ["C", 0.3351, 0.5029, 0.0142], ["C", 0.4989, 0.8337, 0.0139], ["C", 0.5012, 0.3355, 0.0137], ["C", 0.6653, 0.6704, 0.0135], ["C", 0.8314, 0.0039, 0.0144], ["C", 0.6664, 0.1708, 0.0141], ["C", 0.8347, 0.5049, 0.0139], ["C", 0.0012, 0.837, 0.0147], ["C", 0.0004, 0.3346, 0.0133], ["Si", 0.166, 0.6661, 0.0577], ["Si", 0.3332, 0.0002, 0.058], ["Si", 0.1673, 0.1676, 0.0583], ["Si", 0.3339, 0.5006, 0.0577], ["Si", 0.4999, 0.833, 0.0576], ["Si", 0.5004, 0.3338, 0.0575], ["Si", 0.666, 0.6674, 0.0575], ["Si", 0.8325, 0.0008, 0.0578], ["Si", 0.6667, 0.1676, 0.0577], ["Si", 0.8338, 0.5009, 0.0577], ["Si", 0.0003, 0.8337, 0.058], ["Si", 0.0, 0.3334, 0.0574], ["C", 0.1667, 0.5, 0.0723], ["C", 0.3333, 0.8333, 0.0723], ["C", 0.1667, 1.0, 0.0723], ["C", 0.3333, 0.3333, 0.0723], ["C", 0.5, 0.6667, 0.0723], ["C", 0.5, 0.1667, 0.0723], ["C", 0.6667, 0.5, 0.0723], ["C", 0.8333, 0.8333, 0.0723], ["C", 0.6667, 1.0, 0.0723], ["C", 0.8333, 0.3333, 0.0723], ["C", 0.0, 0.6667, 0.0723], ["C", 0.0, 0.1667, 0.0723], ["Si", 0.1667, 0.5, 0.1159], ["Si", 0.3333, 0.8333, 0.1159], ["Si", 0.1667, 1.0, 0.1159], ["Si", 0.3333, 0.3333, 0.1159], ["Si", 0.5, 0.6667, 0.1159], ["Si", 0.5, 0.1667, 0.1159], ["Si", 0.6667, 0.5, 0.1159], ["Si", 0.8333, 0.8333, 0.1159], ["Si", 0.6667, 1.0, 0.1159], ["Si", 0.8333, 0.3333, 0.1159], ["Si", 0.0, 0.6667, 0.1159], ["Si", 0.0, 0.1667, 0.1159], ["C", 0.1667, 0.6667, 0.1304], ["C", 0.3333, 0.0, 0.1304], ["C", 0.1667, 0.1667, 0.1304], ["C", 0.3333, 0.5, 0.1304], ["C", 0.5, 0.8333, 0.1304], ["C", 0.5, 0.3333, 0.1304], ["C", 0.6667, 0.6667, 0.1304], ["C", 0.8333, 0.0, 0.1304], ["C", 0.6667, 0.1667, 0.1304], ["C", 0.8333, 0.5, 0.1304], ["C", 0.0, 0.8333, 0.1304], ["C", 0.0, 0.3333, 0.1304], ["Si", 0.1667, 0.6667, 0.1738], ["Si", 0.3333, 0.0, 0.1738], ["Si", 0.1667, 0.1667, 0.1738], ["Si", 0.3333, 0.5, 0.1738], ["Si", 0.5, 0.8333, 0.1738], ["Si", 0.5, 0.3333, 0.1738], ["Si", 0.6667, 0.6667, 0.1738], ["Si", 0.8333, 0.0, 0.1738], ["Si", 0.6667, 0.1667, 0.1738], ["Si", 0.8333, 0.5, 0.1738], ["Si", 0.0, 0.8333, 0.1738], ["Si", 0.0, 0.3333, 0.1738], ["C", 1.0, 0.5, 0.1882], ["C", 0.1667, 0.8333, 0.1882], ["C", 0.0, 0.0, 0.1882], ["C", 0.1667, 0.3333, 0.1882], ["C", 0.3333, 0.6667, 0.1882], ["C", 0.3333, 0.1667, 0.1882], ["C", 0.5, 0.5, 0.1882], ["C", 0.6667, 0.8333, 0.1882], ["C", 0.5, 1.0, 0.1882], ["C", 0.6667, 0.3333, 0.1882], ["C", 0.8333, 0.6667, 0.1882], ["C", 0.8333, 0.1667, 0.1882], ["Si", 1.0, 0.5, 0.2317], ["Si", 0.1667, 0.8333, 0.2317], ["Si", 0.0, 0.0, 0.2317], ["Si", 0.1667, 0.3333, 0.2317], ["Si", 0.3333, 0.6667, 0.2317], ["Si", 0.3333, 0.1667, 0.2317], ["Si", 0.5, 0.5, 0.2317], ["Si", 0.6667, 0.8333, 0.2317], ["Si", 0.5, 1.0, 0.2317], ["Si", 0.6667, 0.3333, 0.2317], ["Si", 0.8333, 0.6667, 0.2317], ["Si", 0.8333, 0.1667, 0.2317], ["C", 0.1667, 0.6667, 0.2463], ["C", 0.3333, 0.0, 0.2463], ["C", 0.1667, 0.1667, 0.2463], ["C", 0.3333, 0.5, 0.2463], ["C", 0.5, 0.8333, 0.2463], ["C", 0.5, 0.3333, 0.2463], ["C", 0.6667, 0.6667, 0.2463], ["C", 0.8333, 0.0, 0.2463], ["C", 0.6667, 0.1667, 0.2463], ["C", 0.8333, 0.5, 0.2463], ["C", 0.0, 0.8333, 0.2463], ["C", 0.0, 0.3333, 0.2463], ["H", 0.1667, 0.6667, 0.2709], ["H", 0.3333, 0.0, 0.2709], ["H", 0.1667, 0.1667, 0.2709], ["H", 0.3333, 0.5, 0.2709], ["H", 0.5, 0.8333, 0.2709], ["H", 0.5, 0.3333, 0.2709], ["H", 0.6667, 0.6667, 0.2709], ["H", 0.8333, 0.0, 0.2709], ["H", 0.6667, 0.1667, 0.2709], ["H", 0.8333, 0.5, 0.2709], ["H", 0.0, 0.8333, 0.2709], ["H", 0.0, 0.3333, 0.2709], ["O", 0.1783, 0.8284, 0.6689], ["O", 0.1661, 0.2352, 0.9012], ["O", 0.3127, 0.661, 0.6704], ["Zr", 0.602, 0.2826, 0.8748], ["Zr", 0.0375, 0.8405, 0.8726], ["O", 0.908, 0.1973, 0.8351], ["O", 0.0948, 0.1422, 0.724], ["O", 0.4992, 0.4897, 0.9606], ["O", 0.3168, 0.6618, 0.9617], ["O", 0.4345, 0.8619, 0.9084], ["O", 0.5878, 0.1126, 0.8437], ["O", 0.5859, 0.4437, 0.8438], ["O", 0.664, 0.1821, 0.9098], ["Zr", 0.1175, 0.3833, 0.8122], ["O", 0.6446, 0.2322, 0.7268], ["O", 0.1901, 0.3409, 0.9627], ["O", 0.5575, 0.7702, 0.7705], ["O", 0.8475, 0.5347, 0.7287], ["Zr", 0.3786, 0.3256, 0.8249], ["Zr", 0.6971, 0.4928, 0.6978], ["O", 0.6612, 0.8447, 0.6684], ["Zr", 0.3165, 0.2825, 0.7019], ["O", 0.2122, 0.8795, 0.8465], ["O", 0.8145, 0.1674, 0.6677], ["O", 0.3511, 0.8619, 0.7998], ["Zr", 0.6213, 0.9915, 0.9289], ["O", 0.096, 0.5282, 0.8438], ["O", 0.9203, 0.8705, 0.7404], ["Zr", 0.7638, 0.5616, 0.8151], ["O", 0.9668, 0.9748, 0.8584], ["O", 0.8444, 0.8085, 0.8079], ["Ti", 0.3985, 0.0345, 0.8308], ["Ti", 0.9616, 0.5008, 0.8756], ["Ti", 0.132, 0.9971, 0.7465], ["O", 0.3961, 0.1474, 0.8011], ["O", 0.6918, 0.3604, 0.961], ["O", 0.3309, 0.4828, 0.8191], ["O", 0.613, 0.09, 0.7828], ["O", 0.9783, 0.9813, 0.6684], ["O", 0.8365, 0.0119, 0.7786], ["O", 0.794, 0.3735, 0.847], ["O", 0.5035, 0.3611, 0.9079], ["O", 0.8258, 0.685, 0.9624], ["O", 0.4863, 0.9934, 0.6693], ["Zr", 0.9853, 0.5091, 0.7535], ["O", 0.1692, 0.5694, 0.7848], ["O", 0.4965, 0.4712, 0.6706], ["O", 0.0061, 0.4891, 0.6678], ["Zr", 0.4847, 0.551, 0.7522], ["O", 0.5006, 0.996, 0.9634], ["Ti", 0.2704, 0.8181, 0.7035], ["Zr", 0.986, 0.1667, 0.8789], ["O", 0.1776, 0.326, 0.6688], ["O", 0.9623, 0.6305, 0.7895], ["O", 0.0545, 0.9071, 0.9139], ["O", 0.93, 0.6502, 0.8497], ["O", 0.4277, 0.3716, 0.7792], ["O", 0.7955, 0.4572, 0.9047], ["O", 0.4558, 0.9158, 0.7292], ["O", 0.9819, 0.4812, 0.9605], ["O", 0.9986, 0.0132, 0.9651], ["Zr", 0.2501, 0.7546, 0.9314], ["O", 0.7529, 0.7016, 0.9052], ["O", 0.3272, 0.165, 0.9627], ["O", 0.6696, 0.6027, 0.7792], ["O", 0.993, 0.3403, 0.7282], ["O", 0.9116, 0.3347, 0.786], ["O", 0.0845, 0.2269, 0.7802], ["Zr", 0.313, 0.2997, 0.9343], ["O", 0.1566, 0.2238, 0.8371], ["O", 0.8244, 0.0214, 0.908], ["O", 0.9609, 0.3478, 0.8982], ["Ti", 0.8384, 0.3366, 0.9352], ["O", 0.6784, 0.8587, 0.9602], ["Zr", 0.8148, 0.8633, 0.6973], ["Ti", 0.9597, 0.1657, 0.7453], ["O", 0.5213, 0.3973, 0.7264], ["O", 0.1184, 0.9867, 0.7875], ["Ti", 0.4956, 0.9045, 0.7701], ["Zr", 0.5207, 0.2481, 0.7607], ["Zr", 0.9865, 0.0391, 0.8114], ["O", 0.3253, 0.1642, 0.668], ["O", 0.1672, 0.6346, 0.7235], ["Zr", 0.6765, 0.5278, 0.9305], ["O", 0.8161, 0.6752, 0.6701], ["O", 0.6893, 0.362, 0.793], ["O", 0.3904, 0.1678, 0.8591], ["O", 0.325, 0.1435, 0.7362], ["Ti", 0.7672, 0.8068, 0.7693], ["Zr", 0.8708, 0.8795, 0.9328], ["Zr", 0.6561, 0.0936, 0.699], ["O", 0.7853, 0.024, 0.7212], ["Ti", 0.757, 0.2379, 0.8123], ["O", 0.1759, 0.832, 0.9629], ["Zr", 0.1405, 0.6988, 0.8147], ["Zr", 0.1543, 0.4785, 0.6943], ["O", 0.8141, 0.18, 0.9608], ["O", 0.1757, 0.868, 0.7301], ["O", 0.6605, 0.6827, 0.7239], ["O", 0.6711, 0.3352, 0.6683], ["O", 0.0909, 0.6675, 0.8979], ["O", 0.3091, 0.4593, 0.7234]]}, "structure_after_r2scan": {"lattice_angstrom": [[9.228, 5.328, 0.0], [-9.228, 5.328, 0.0], [0.0, 0.0, 43.46]], "sites_fractional": [["Si", 0.0008, 0.4968, 0.6305], ["Si", 0.1676, 0.8303, 0.6307], ["Si", 0.998, 0.9974, 0.6304], ["Si", 0.1681, 0.3285, 0.6301], ["Si", 0.3313, 0.6655, 0.6317], ["Si", 0.3325, 0.1635, 0.63], ["Si", 0.4995, 0.4937, 0.6326], ["Si", 0.6647, 0.834, 0.6308], ["Si", 0.4956, 0.9967, 0.6313], ["Si", 0.6665, 0.3319, 0.6303], ["Si", 0.8328, 0.6684, 0.6308], ["Si", 0.8306, 0.1649, 0.6304], ["C", 0.1661, 0.6643, 0.616], ["C", 0.3319, 0.9975, 0.6162], ["C", 0.1655, 0.163, 0.616], ["C", 0.3344, 0.4991, 0.6175], ["C", 0.4973, 0.8314, 0.6169], ["C", 0.4995, 0.3306, 0.616], ["C", 0.6641, 0.6649, 0.6173], ["C", 0.8321, 0.9989, 0.6159], ["C", 0.6632, 0.1639, 0.6163], ["C", 0.8343, 0.5007, 0.617], ["C", 0.0008, 0.8316, 0.6167], ["C", 0.0004, 0.3299, 0.6164], ["Si", 0.1666, 0.6662, 0.5728], ["Si", 0.3333, 0.9996, 0.5727], ["Si", 0.1661, 0.1659, 0.5726], ["Si", 0.334, 0.5002, 0.5733], ["Si", 0.4993, 0.8328, 0.573], ["Si", 0.4999, 0.3329, 0.5728], ["Si", 0.6657, 0.666, 0.5732], ["Si", 0.8331, 0.9999, 0.5727], ["Si", 0.6654, 0.1658, 0.5728], ["Si", 0.8337, 0.5005, 0.573], ["Si", 0.0002, 0.8327, 0.5729], ["Si", 0.0002, 0.3325, 0.5728], ["C", 0.1667, 0.5, 0.5583], ["C", 0.3333, 0.8333, 0.5583], ["C", 0.1667, 1.0, 0.5583], ["C", 0.3333, 0.3333, 0.5583], ["C", 0.5, 0.6667, 0.5583], ["C", 0.5, 0.1667, 0.5583], ["C", 0.6667, 0.5, 0.5583], ["C", 0.8333, 0.8333, 0.5583], ["C", 0.6667, 1.0, 0.5583], ["C", 0.8333, 0.3333, 0.5583], ["C", 0.0, 0.6667, 0.5583], ["C", 0.0, 0.1667, 0.5583], ["Si", 0.1667, 0.5, 0.5147], ["Si", 0.3333, 0.8333, 0.5147], ["Si", 0.1667, 1.0, 0.5147], ["Si", 0.3333, 0.3333, 0.5147], ["Si", 0.5, 0.6667, 0.5147], ["Si", 0.5, 0.1667, 0.5147], ["Si", 0.6667, 0.5, 0.5147], ["Si", 0.8333, 0.8333, 0.5147], ["Si", 0.6667, 1.0, 0.5147], ["Si", 0.8333, 0.3333, 0.5147], ["Si", 0.0, 0.6667, 0.5147], ["Si", 0.0, 0.1667, 0.5147], ["C", 0.1667, 0.6667, 0.5002], ["C", 0.3333, 0.0, 0.5002], ["C", 0.1667, 0.1667, 0.5002], ["C", 0.3333, 0.5, 0.5002], ["C", 0.5, 0.8333, 0.5002], ["C", 0.5, 0.3333, 0.5002], ["C", 0.6667, 0.6667, 0.5002], ["C", 0.8333, 0.0, 0.5002], ["C", 0.6667, 0.1667, 0.5002], ["C", 0.8333, 0.5, 0.5002], ["C", 0.0, 0.8333, 0.5002], ["C", 0.0, 0.3333, 0.5002], ["Si", 0.1667, 0.6667, 0.4567], ["Si", 0.3333, 0.0, 0.4567], ["Si", 0.1667, 0.1667, 0.4567], ["Si", 0.3333, 0.5, 0.4567], ["Si", 0.5, 0.8333, 0.4567], ["Si", 0.5, 0.3333, 0.4567], ["Si", 0.6667, 0.6667, 0.4567], ["Si", 0.8333, 0.0, 0.4567], ["Si", 0.6667, 0.1667, 0.4567], ["Si", 0.8333, 0.5, 0.4567], ["Si", 0.0, 0.8333, 0.4567], ["Si", 0.0, 0.3333, 0.4567], ["C", 1.0, 0.5, 0.4424], ["C", 0.1667, 0.8333, 0.4424], ["C", 0.0, 0.0, 0.4424], ["C", 0.1667, 0.3333, 0.4424], ["C", 0.3333, 0.6667, 0.4424], ["C", 0.3333, 0.1667, 0.4424], ["C", 0.5, 0.5, 0.4424], ["C", 0.6667, 0.8333, 0.4424], ["C", 0.5, 1.0, 0.4424], ["C", 0.6667, 0.3333, 0.4424], ["C", 0.8333, 0.6667, 0.4424], ["C", 0.8333, 0.1667, 0.4424], ["Si", 1.0, 0.5, 0.3988], ["Si", 0.1667, 0.8333, 0.3988], ["Si", 0.0, 0.0, 0.3988], ["Si", 0.1667, 0.3333, 0.3988], ["Si", 0.3333, 0.6667, 0.3988], ["Si", 0.3333, 0.1667, 0.3988], ["Si", 0.5, 0.5, 0.3988], ["Si", 0.6667, 0.8333, 0.3988], ["Si", 0.5, 1.0, 0.3988], ["Si", 0.6667, 0.3333, 0.3988], ["Si", 0.8333, 0.6667, 0.3988], ["Si", 0.8333, 0.1667, 0.3988], ["C", 0.1667, 0.6667, 0.3843], ["C", 0.3333, 0.0, 0.3843], ["C", 0.1667, 0.1667, 0.3843], ["C", 0.3333, 0.5, 0.3843], ["C", 0.5, 0.8333, 0.3843], ["C", 0.5, 0.3333, 0.3843], ["C", 0.6667, 0.6667, 0.3843], ["C", 0.8333, 0.0, 0.3843], ["C", 0.6667, 0.1667, 0.3843], ["C", 0.8333, 0.5, 0.3843], ["C", 0.0, 0.8333, 0.3843], ["C", 0.0, 0.3333, 0.3843], ["H", 0.1667, 0.6667, 0.3597], ["H", 0.3333, 0.0, 0.3597], ["H", 0.1667, 0.1667, 0.3597], ["H", 0.3333, 0.5, 0.3597], ["H", 0.5, 0.8333, 0.3597], ["H", 0.5, 0.3333, 0.3597], ["H", 0.6667, 0.6667, 0.3597], ["H", 0.8333, 0.0, 0.3597], ["H", 0.6667, 0.1667, 0.3597], ["H", 0.8333, 0.5, 0.3597], ["H", 0.0, 0.8333, 0.3597], ["H", 0.0, 0.3333, 0.3597], ["Si", 0.9994, 0.4997, 0.9993], ["Si", 0.1673, 0.8346, 0.0003], ["Si", 0.0024, 0.0053, 0.0016], ["Si", 0.1703, 0.3345, 0.9996], ["Si", 0.3317, 0.6658, 0.9995], ["Si", 0.3325, 0.1653, 0.0002], ["Si", 0.4998, 0.5004, 0.9992], ["Si", 0.668, 0.8387, 0.9987], ["Si", 0.4979, 0.9993, 0.0], ["Si", 0.6701, 0.3379, 0.9992], ["Si", 0.8352, 0.6723, 0.0005], ["Si", 0.8323, 0.1692, 0.9994], ["C", 0.1654, 0.6657, 0.0141], ["C", 0.3336, 0.0006, 0.0146], ["C", 0.1692, 0.1694, 0.0153], ["C", 0.3352, 0.502, 0.014], ["C", 0.4997, 0.8332, 0.0138], ["C", 0.5016, 0.3345, 0.0135], ["C", 0.6659, 0.6695, 0.0133], ["C", 0.8327, 0.0035, 0.0143], ["C", 0.6658, 0.1687, 0.0136], ["C", 0.8352, 0.5039, 0.014], ["C", 0.0015, 0.8361, 0.0147], ["C", 0.0011, 0.3337, 0.0133], ["Si", 0.166, 0.666, 0.0577], ["Si", 0.3333, 0.0001, 0.0579], ["Si", 0.1673, 0.1673, 0.0581], ["Si", 0.3339, 0.5005, 0.0576], ["Si", 0.5, 0.8329, 0.0575], ["Si", 0.5004, 0.3335, 0.0575], ["Si", 0.6659, 0.6672, 0.0574], ["Si", 0.8327, 0.0008, 0.0578], ["Si", 0.6663, 0.167, 0.0576], ["Si", 0.8338, 0.5008, 0.0577], ["Si", 0.0004, 0.8335, 0.058], ["Si", 0.0002, 0.333, 0.0574], ["C", 0.1667, 0.5, 0.0723], ["C", 0.3333, 0.8333, 0.0723], ["C", 0.1667, 1.0, 0.0723], ["C", 0.3333, 0.3333, 0.0723], ["C", 0.5, 0.6667, 0.0723], ["C", 0.5, 0.1667, 0.0723], ["C", 0.6667, 0.5, 0.0723], ["C", 0.8333, 0.8333, 0.0723], ["C", 0.6667, 1.0, 0.0723], ["C", 0.8333, 0.3333, 0.0723], ["C", 0.0, 0.6667, 0.0723], ["C", 0.0, 0.1667, 0.0723], ["Si", 0.1667, 0.5, 0.1159], ["Si", 0.3333, 0.8333, 0.1159], ["Si", 0.1667, 1.0, 0.1159], ["Si", 0.3333, 0.3333, 0.1159], ["Si", 0.5, 0.6667, 0.1159], ["Si", 0.5, 0.1667, 0.1159], ["Si", 0.6667, 0.5, 0.1159], ["Si", 0.8333, 0.8333, 0.1159], ["Si", 0.6667, 1.0, 0.1159], ["Si", 0.8333, 0.3333, 0.1159], ["Si", 0.0, 0.6667, 0.1159], ["Si", 0.0, 0.1667, 0.1159], ["C", 0.1667, 0.6667, 0.1304], ["C", 0.3333, 0.0, 0.1304], ["C", 0.1667, 0.1667, 0.1304], ["C", 0.3333, 0.5, 0.1304], ["C", 0.5, 0.8333, 0.1304], ["C", 0.5, 0.3333, 0.1304], ["C", 0.6667, 0.6667, 0.1304], ["C", 0.8333, 0.0, 0.1304], ["C", 0.6667, 0.1667, 0.1304], ["C", 0.8333, 0.5, 0.1304], ["C", 0.0, 0.8333, 0.1304], ["C", 0.0, 0.3333, 0.1304], ["Si", 0.1667, 0.6667, 0.1738], ["Si", 0.3333, 0.0, 0.1738], ["Si", 0.1667, 0.1667, 0.1738], ["Si", 0.3333, 0.5, 0.1738], ["Si", 0.5, 0.8333, 0.1738], ["Si", 0.5, 0.3333, 0.1738], ["Si", 0.6667, 0.6667, 0.1738], ["Si", 0.8333, 0.0, 0.1738], ["Si", 0.6667, 0.1667, 0.1738], ["Si", 0.8333, 0.5, 0.1738], ["Si", 0.0, 0.8333, 0.1738], ["Si", 0.0, 0.3333, 0.1738], ["C", 1.0, 0.5, 0.1882], ["C", 0.1667, 0.8333, 0.1882], ["C", 0.0, 0.0, 0.1882], ["C", 0.1667, 0.3333, 0.1882], ["C", 0.3333, 0.6667, 0.1882], ["C", 0.3333, 0.1667, 0.1882], ["C", 0.5, 0.5, 0.1882], ["C", 0.6667, 0.8333, 0.1882], ["C", 0.5, 1.0, 0.1882], ["C", 0.6667, 0.3333, 0.1882], ["C", 0.8333, 0.6667, 0.1882], ["C", 0.8333, 0.1667, 0.1882], ["Si", 1.0, 0.5, 0.2317], ["Si", 0.1667, 0.8333, 0.2317], ["Si", 0.0, 0.0, 0.2317], ["Si", 0.1667, 0.3333, 0.2317], ["Si", 0.3333, 0.6667, 0.2317], ["Si", 0.3333, 0.1667, 0.2317], ["Si", 0.5, 0.5, 0.2317], ["Si", 0.6667, 0.8333, 0.2317], ["Si", 0.5, 1.0, 0.2317], ["Si", 0.6667, 0.3333, 0.2317], ["Si", 0.8333, 0.6667, 0.2317], ["Si", 0.8333, 0.1667, 0.2317], ["C", 0.1667, 0.6667, 0.2463], ["C", 0.3333, 0.0, 0.2463], ["C", 0.1667, 0.1667, 0.2463], ["C", 0.3333, 0.5, 0.2463], ["C", 0.5, 0.8333, 0.2463], ["C", 0.5, 0.3333, 0.2463], ["C", 0.6667, 0.6667, 0.2463], ["C", 0.8333, 0.0, 0.2463], ["C", 0.6667, 0.1667, 0.2463], ["C", 0.8333, 0.5, 0.2463], ["C", 0.0, 0.8333, 0.2463], ["C", 0.0, 0.3333, 0.2463], ["H", 0.1667, 0.6667, 0.2709], ["H", 0.3333, 0.0, 0.2709], ["H", 0.1667, 0.1667, 0.2709], ["H", 0.3333, 0.5, 0.2709], ["H", 0.5, 0.8333, 0.2709], ["H", 0.5, 0.3333, 0.2709], ["H", 0.6667, 0.6667, 0.2709], ["H", 0.8333, 0.0, 0.2709], ["H", 0.6667, 0.1667, 0.2709], ["H", 0.8333, 0.5, 0.2709], ["H", 0.0, 0.8333, 0.2709], ["H", 0.0, 0.3333, 0.2709], ["O", 0.1821, 0.8267, 0.6685], ["O", 0.1723, 0.2346, 0.9006], ["O", 0.3187, 0.6645, 0.6702], ["Zr", 0.618, 0.2894, 0.8748], ["Zr", 0.0569, 0.85, 0.8715], ["O", 0.9243, 0.2008, 0.8349], ["O", 0.1081, 0.1448, 0.7227], ["O", 0.4998, 0.4884, 0.9606], ["O", 0.321, 0.6628, 0.9616], ["O", 0.4502, 0.8684, 0.9072], ["O", 0.6066, 0.122, 0.8437], ["O", 0.6038, 0.4485, 0.8434], ["O", 0.6736, 0.1854, 0.9096], ["Zr", 0.1353, 0.387, 0.8126], ["O", 0.6535, 0.2269, 0.7266], ["O", 0.1897, 0.3372, 0.9624], ["O", 0.5779, 0.7728, 0.7704], ["O", 0.8622, 0.5332, 0.7284], ["Zr", 0.3975, 0.3322, 0.8243], ["Zr", 0.7131, 0.4995, 0.6978], ["O", 0.6688, 0.8467, 0.6686], ["Zr", 0.3336, 0.2916, 0.7005], ["O", 0.2322, 0.8844, 0.8459], ["O", 0.8152, 0.1655, 0.6676], ["O", 0.3749, 0.8679, 0.7998], ["Zr", 0.6313, 0.9947, 0.9291], ["O", 0.1121, 0.5315, 0.8441], ["O", 0.9376, 0.8717, 0.7391], ["Zr", 0.784, 0.5667, 0.8152], ["O", 0.9834, 0.981, 0.8572], ["O", 0.8674, 0.8112, 0.8072], ["Ti", 0.4177, 0.0414, 0.8307], ["Ti", 0.9797, 0.5091, 0.8768], ["Ti", 0.1512, 0.0022, 0.7446], ["O", 0.4175, 0.1523, 0.8002], ["O", 0.6932, 0.3576, 0.9609], ["O", 0.3499, 0.4887, 0.8191], ["O", 0.6393, 0.0919, 0.7832], ["O", 0.9853, 0.9848, 0.6677], ["O", 0.8565, 0.0125, 0.7776], ["O", 0.8121, 0.3816, 0.8469], ["O", 0.5092, 0.3587, 0.9076], ["O", 0.8282, 0.6826, 0.9625], ["O", 0.4852, 0.9874, 0.6698], ["Zr", 0.0036, 0.516, 0.7541], ["O", 0.1921, 0.5752, 0.7846], ["O", 0.5015, 0.4724, 0.6703], ["O", 0.0135, 0.489, 0.6678], ["Zr", 0.4989, 0.5552, 0.752], ["O", 0.4931, 0.9864, 0.9624], ["Ti", 0.2881, 0.8207, 0.7007], ["Zr", 0.9906, 0.1649, 0.8793], ["O", 0.1847, 0.3295, 0.6685], ["O", 0.985, 0.6365, 0.7904], ["O", 0.0533, 0.8994, 0.9133], ["O", 0.9444, 0.6565, 0.8513], ["O", 0.4425, 0.3764, 0.7786], ["O", 0.8068, 0.4635, 0.905], ["O", 0.4737, 0.9133, 0.7292], ["O", 0.9838, 0.4798, 0.961], ["O", 0.9994, 0.0096, 0.9648], ["Zr", 0.2697, 0.7705, 0.9326], ["O", 0.7398, 0.6967, 0.9066], ["O", 0.3293, 0.1646, 0.9624], ["O", 0.6871, 0.605, 0.7791], ["O", 0.006, 0.3434, 0.7286], ["O", 0.9327, 0.3466, 0.7874], ["O", 0.0981, 0.2335, 0.7793], ["Zr", 0.3168, 0.3007, 0.9347], ["O", 0.1755, 0.2279, 0.8352], ["O", 0.8303, 0.0188, 0.9076], ["O", 0.9686, 0.3501, 0.8988], ["Ti", 0.8444, 0.3395, 0.9356], ["O", 0.6813, 0.8589, 0.9603], ["Zr", 0.8262, 0.8647, 0.6966], ["Ti", 0.9749, 0.167, 0.7444], ["O", 0.5376, 0.4032, 0.726], ["O", 0.1388, 0.9953, 0.7857], ["Ti", 0.518, 0.9082, 0.7702], ["Zr", 0.5373, 0.2551, 0.76], ["Zr", 0.0079, 0.0449, 0.8103], ["O", 0.3295, 0.1644, 0.6676], ["O", 0.1791, 0.6393, 0.7229], ["Zr", 0.6769, 0.5241, 0.9311], ["O", 0.8248, 0.6785, 0.6694], ["O", 0.7072, 0.3664, 0.7924], ["O", 0.4058, 0.1722, 0.8583], ["O", 0.341, 0.1538, 0.7354], ["Ti", 0.7879, 0.8075, 0.7688], ["Zr", 0.8716, 0.8726, 0.933], ["Zr", 0.6612, 0.085, 0.6994], ["O", 0.7993, 0.025, 0.7208], ["Ti", 0.776, 0.2445, 0.8127], ["O", 0.1751, 0.832, 0.9629], ["Zr", 0.1664, 0.7033, 0.8148], ["Zr", 0.1613, 0.4797, 0.6944], ["O", 0.8164, 0.1785, 0.9607], ["O", 0.2019, 0.8788, 0.7284], ["O", 0.6773, 0.6831, 0.7235], ["O", 0.6762, 0.3415, 0.6681], ["O", 0.1119, 0.6725, 0.8984], ["O", 0.3244, 0.4659, 0.7229]]}, "definitions": "The barrier for holes is the channel's valence edge less the insulator's, and that for electrons is the insulator's conduction edge less the channel's. By our own rule, the glass's valence edge passes over one filled level for every 20 anions, which in oxides usually puts it 0.2 to 0.7 eV under the highest, and with nitrogen can put it further. Its conduction edge passes over up to as many empty levels that are spread over fewer than ten atoms.", "run_times": ["r²SCAN and HSE06 on the channel's crystal (8 atoms): 8 s on 16 vCPUs (Intel Xeon).", "melt, quench and vibrations of the glass with PET-MAD, 6 runs (99 atoms): 1,515 to 1,631 s each on 4 vCPUs (AMD EPYC).", "r²SCAN relaxation of the glass in the DFT code, 6 runs (99 atoms): 95 to 451 s each on 16 vCPUs (AMD EPYC, Intel Xeon).", "levels of the glass in the DFT code, once with HSE06 and twice with dielectric-dependent PBE0, 6 runs (99 atoms): 178 to 382 s each on 16 vCPUs (AMD EPYC, Intel Xeon).", "melt and quench of the insulator on the channel with PET-MAD, 10 runs (270 atoms): 602 to 2,351 s each on 16 vCPUs (AMD EPYC, Intel Xeon).", "r²SCAN relaxation of the stack in the DFT code, 10 runs (366 atoms): 251 to 427 s each on 16 vCPUs (Intel Xeon)."]}